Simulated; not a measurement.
{"material": "amorphous In₉₄Ga₆ oxide", "family": "amorphous oxide semiconductors", "design": {"base": "In", "second": "Ga", "second_percent": 6, "third": null, "third_percent": 0, "fourth": null, "fourth_percent": 0}, "nominal_atomic_percent": {"Ga": 2.4, "In": 37.6, "O": 60.0}, "method": "One cell of this glass, which learned potentials quenched from the melt and DFT then relaxed. One cell's values scatter about the glass's. Springs kept the hot anions from pairing. So fast a quench leaves more disorder than a real glass has, and the composition may really crystallise or unmix. VASP then calculated the cells in r²SCAN+rVV10 at one k-point, without spin. A cell counts as relaxed if no force is over 0.15 eV/Å. A learned potential proposes how the ions follow a strain or a field, and directions in which it slides are pinned. That can leave one cell's modulus a fifth too high. The moduli are Voigt's averages, an upper bound. Neighbours are counted within 1.32 times the cation's usual distance to its three nearest anions, and their means are over the cations. The mean bond length averages each kind of bond's median. The formation energy is from the elements' crystals and molecules, whose runs had their own cutoff and k-meshes, with no correction. The electrons' responses are plain r²SCAN's. ε∞ is from our DFT code, by perturbation theory on a 3×3×3 mesh, with the cells as VASP had relaxed them. The ions' part of κ is VASP's, with Born charges from a finite field at one k-point. The spectrum is VASP's, of independent electrons on a 3×3×3 mesh, with the empty bands raised by HSE06's shift. Tauc's line is fitted where α is 30,000 to 200,000 per cm, and no gap is given where it ends well below the cells' lowest transitions. The index is at 633 nm, from our DFT code's ε∞, with that spectrum's dispersion.", "check_against_measurements": {"summary": "Against measurements on dense films and bulk glasses of oxides and oxynitrides, this method's mean error, and its root-mean-square error in a change, were: density 1% low and 5% (45 cases); Young's modulus 18% low and 21% (29 cases); index 1% high and 3% (34 cases); dielectric constant κ 3% low and 37% (76 cases); Tauc gap 13% low and 23% (31 cases, and 1 with no value). Over amorphous materials of all sorts, they were 1% high and 2% for 50 bond lengths, and 1% high and 13% for 53 coordination numbers. No formation energy or thermal conductivity was compared. Those cases had ε∞ from VASP's finite field at one k-point, so the index and κ with our DFT code's ε∞ haven't been compared with measurements.", "properties": {"density": {"bar": "met", "least_change_taken_as_resolved": "12%"}, "Young's modulus": {"bar": "missed, with an error in a change of 21% (23% among films), against a bar of 11% and 64% for predicting no change", "least_change_taken_as_resolved": "26%"}, "refractive index": {"bar": "missed, with an error in a change of 4.1% among films, against a bar of 3.5% and 19% for predicting no change", "least_change_taken_as_resolved": "7%"}, "dielectric constant κ": {"bar": "missed, with an error in a change of 37% (45% among films), against a bar of 15% and 90% for predicting no change", "least_change_taken_as_resolved": "57%"}, "mean bond length": {"bar": "missed, with an error in a change of 2.7% among films, against a bar of 2% and 22% for predicting no change", "least_change_taken_as_resolved": "4%"}, "mean coordination number": {"bar": "missed, with an error in a change of 13% (15% among films), against a bar of 10% and 69% for predicting no change", "least_change_taken_as_resolved": "17%"}}}, "atoms_in_the_cell": {"Ga": 2, "In": 38, "O": 60}, "density_g_per_cm3": 6.738, "youngs_modulus_gpa": 97.574, "mean_coordination": 5.375, "mean_bond_length_angstrom": 2.143, "formation_energy_ev_per_atom": -1.762, "static_dielectric_constant": 16.212, "refractive_index": 2.226, "bulk_modulus_gpa": 100.801, "shear_modulus_gpa": 36.444, "electronic_dielectric_constant": 4.551, "hse06_gap_between_levels_at_gamma_ev": 1.906, "failures": [], "structure_from_the_learned_potential": {"cubic_cell_side_angstrom": 11.071, "positions_angstrom": {"Ga": [[10.784, 5.644, 9.464], [6.105, 7.746, 8.216]], "In": [[1.053, 1.461, 8.211], [7.456, 1.996, 5.323], [2.076, 4.354, 6.068], [1.909, 3.808, 11.015], [3.835, 7.318, 5.498], [5.532, 4.432, 0.214], [2.821, 0.679, 0.105], [7.733, 6.971, 10.615], [3.581, 10.19, 8.21], [7.064, 5.505, 6.413], [9.692, 10.801, 5.591], [6.529, 1.008, 10.618], [10.863, 6.188, 1.42], [3.683, 9.646, 2.991], [10.127, 4.392, 6.496], [3.006, 6.516, 1.048], [1.234, 1.239, 3.071], [6.049, 7.273, 2.431], [7.027, 10.87, 7.691], [1.296, 8.484, 9.903], [9.756, 10.389, 10.073], [9.27, 3.307, 3.154], [5.55, 4.34, 4.012], [3.925, 1.378, 5.348], [6.599, 9.824, 4.676], [9.852, 2.42, 0.078], [4.274, 2.769, 8.55], [7.47, 2.936, 8.457], [2.869, 3.882, 3.017], [5.965, 1.525, 2.406], [5.099, 8.866, 10.725], [0.717, 7.07, 4.996], [3.198, 6.176, 8.64], [8.748, 6.704, 3.782], [0.485, 9.251, 2.34], [9.537, 7.884, 7.329], [1.526, 9.994, 5.517], [8.109, 10.02, 1.951]], "O": [[9.347, 5.206, 2.446], [2.305, 2.341, 1.498], [5.906, 1.423, 8.61], [7.79, 10.635, 9.66], [2.812, 0.073, 4.235], [1.404, 6.321, 9.789], [5.841, 0.457, 5.772], [3.597, 5.173, 4.66], [5.641, 7.033, 9.86], [2.558, 2.265, 9.755], [0.678, 3.355, 7.397], [5.579, 10.61, 2.86], [6.718, 6.017, 4.108], [9.357, 2.973, 5.138], [5.8, 4.063, 9.238], [3.422, 4.383, 7.647], [7.656, 0.808, 1.307], [4.252, 8.104, 1.492], [2.097, 10.592, 1.724], [3.244, 1.189, 7.339], [6.195, 3.625, 5.968], [10.982, 4.107, 10.54], [5.041, 8.351, 4.16], [7.993, 2.691, 10.44], [3.24, 9.27, 6.419], [0.34, 0.226, 6.673], [10.561, 2.201, 2.019], [4.663, 10.861, 10.725], [10.622, 7.49, 3.126], [7.883, 7.444, 8.524], [10.58, 8.898, 8.957], [7.713, 8.489, 3.328], [9.973, 9.814, 1.02], [3.324, 8.211, 9.381], [8.193, 0.182, 4.175], [2.082, 8.391, 3.955], [5.429, 6.752, 6.856], [0.393, 5.078, 4.949], [8.403, 4.525, 7.689], [2.012, 2.689, 4.534], [10.621, 6.093, 7.747], [8.341, 1.34, 7.136], [3.546, 5.113, 10.614], [4.55, 2.495, 3.675], [10.833, 8.711, 5.856], [8.875, 6.418, 5.79], [4.455, 5.068, 2.107], [2.222, 6.601, 6.594], [1.966, 10.602, 9.507], [1.271, 7.843, 0.902], [8.086, 9.506, 6.396], [5.559, 9.496, 8.332], [1.588, 5.1, 1.729], [7.188, 2.968, 3.34], [6.845, 5.83, 1.045], [0.092, 10.712, 3.881], [5.237, 2.371, 0.627], [6.972, 8.623, 0.716], [9.766, 6.567, 10.746], [10.762, 1.11, 9.852]]}}, "structure_relaxed_by_dft": {"cubic_cell_side_angstrom": 11.042, "positions_angstrom": {"Ga": [[10.753, 5.628, 9.434], [6.085, 7.723, 8.194]], "In": [[1.048, 1.46, 8.2], [7.427, 1.984, 5.304], [2.065, 4.335, 6.054], [1.898, 3.802, 10.979], [3.807, 7.298, 5.474], [5.533, 4.432, 0.202], [2.808, 0.682, 0.111], [7.718, 6.962, 10.59], [3.571, 10.172, 8.196], [7.037, 5.498, 6.406], [9.665, 10.792, 5.575], [6.513, 1.005, 10.587], [10.835, 6.161, 1.414], [3.678, 9.62, 2.981], [10.094, 4.384, 6.477], [2.998, 6.506, 1.028], [1.233, 1.231, 3.063], [6.025, 7.241, 2.429], [7.009, 10.836, 7.666], [1.29, 8.461, 9.875], [9.734, 10.361, 10.045], [9.256, 3.284, 3.151], [5.538, 4.33, 3.999], [3.905, 1.388, 5.336], [6.583, 9.789, 4.664], [9.8, 2.411, 0.091], [4.264, 2.761, 8.533], [7.438, 2.929, 8.411], [2.851, 3.883, 3.012], [5.948, 1.53, 2.396], [5.085, 8.848, 10.7], [0.7, 7.04, 4.984], [3.209, 6.156, 8.605], [8.724, 6.679, 3.764], [0.481, 9.222, 2.334], [9.51, 7.868, 7.299], [1.522, 9.966, 5.507], [8.088, 10.003, 1.954]], "O": [[9.323, 5.175, 2.434], [2.303, 2.338, 1.499], [5.883, 1.409, 8.577], [7.767, 10.6, 9.633], [2.812, 0.066, 4.226], [1.412, 6.292, 9.764], [5.823, 0.458, 5.751], [3.591, 5.169, 4.648], [5.631, 7.004, 9.848], [2.547, 2.259, 9.727], [0.665, 3.35, 7.392], [5.573, 10.584, 2.842], [6.699, 6.009, 4.127], [9.333, 2.951, 5.135], [5.788, 4.069, 9.194], [3.416, 4.358, 7.617], [7.661, 0.83, 1.301], [4.24, 8.09, 1.489], [2.092, 10.56, 1.719], [3.225, 1.184, 7.319], [6.174, 3.605, 5.969], [10.936, 4.093, 10.528], [5.031, 8.331, 4.154], [7.956, 2.696, 10.394], [3.231, 9.236, 6.416], [0.341, 0.238, 6.658], [10.543, 2.173, 2.019], [4.647, 10.843, 10.688], [10.589, 7.468, 3.113], [7.866, 7.405, 8.491], [10.552, 8.873, 8.918], [7.695, 8.462, 3.32], [9.95, 9.781, 1.016], [3.321, 8.185, 9.367], [8.169, 0.188, 4.152], [2.089, 8.347, 3.943], [5.379, 6.718, 6.85], [0.388, 5.042, 4.913], [8.382, 4.523, 7.676], [2.007, 2.672, 4.537], [10.603, 6.083, 7.712], [8.336, 1.323, 7.11], [3.547, 5.095, 10.578], [4.532, 2.493, 3.661], [10.799, 8.696, 5.83], [8.862, 6.394, 5.772], [4.46, 5.081, 2.104], [2.201, 6.577, 6.588], [1.948, 10.575, 9.487], [1.265, 7.822, 0.894], [8.055, 9.468, 6.373], [5.544, 9.472, 8.308], [1.588, 5.088, 1.73], [7.168, 2.975, 3.33], [6.856, 5.807, 1.055], [0.084, 10.685, 3.87], [5.219, 2.373, 0.617], [6.957, 8.61, 0.716], [9.741, 6.561, 10.72], [10.74, 1.114, 9.841]]}}, "run_times": ["melt and quench on the learned potential PET-MAD-S 1.6, 4 runs (100 atoms): 2,863 to 4,671 s each on 16 vCPUs (AMD EPYC, Intel Xeon).", "r²SCAN response to a field in our DFT code, 4 runs (100 atoms): 28 to 38 s each on one H100."]}